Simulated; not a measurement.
{"formula": "Ba3Ca2Ge2N6", "space_group": "C2/c", "property": "relaxed structure and formation energy", "method": {"name": "r²SCAN", "program": "dft", "known_error": "On compounds other than oxides and halides in our tests, it missed measured formation enthalpies by 0.06 eV per atom and volumes by 1.6% on average. Its competing phases and elements may have used any of our builds. Put on one zero, their energies agreed within 0.13 meV per atom in nine of ten, but about one magnetic run in fifty ended in another state."}, "notes": ["A learned potential took the relaxation's first steps, and DFT finished it. No distortion of lower symmetry was looked for, except any that an order of spins or orbitals brings, so the crystal may be unstable against one.", "The hull is built from a list of measured and predicted phases of these elements, in the same method. Most of those were relaxed by a learned potential and then loosely by DFT, which in a few left the potential's cell as it was.", "A label such as Ba1 counts that element's sites, in the structure's order.", "The formation energy is relative to bcc Ba, fcc Ca, diamond Ge and N₂ molecules.", "Our list of phases has no other structure of this formula, so none was compared.", "The gap in r²SCAN is typically 20 to 30% too narrow, by our tests."], "structure": {"cell": {"a": 10.241, "b": 6.894, "c": 13.647, "beta": 101.2}, "sites": [["Ba", "4e", 0, 0.1021, 0.25], ["Ba", "8f", 0.0571, 0.2373, 0.992], ["Ca", "8f", 0.152, 0.4325, 0.7187], ["Ge", "8f", 0.2194, 0.3584, 0.4181], ["N", "8f", 0.0547, 0.4653, 0.3682], ["N", "8f", 0.164, 0.0957, 0.6673], ["N", "8f", 0.2088, 0.081, 0.4432]], "relaxed_in": "r²SCAN", "before_relaxation": {"source": "a guess, made by putting other elements into another crystal's structure, and relaxing or resizing it with learned potentials", "space_group": "C2/c", "cell": {"a": 10.197, "b": 6.897, "c": 13.642, "beta": 101.56}, "sites": [["Ba", "4e", 0, 0.101, 0.25], ["Ba", "8f", 0.0573, 0.2383, 0.9928], ["Ca", "8f", 0.1517, 0.4307, 0.7208], ["Ge", "8f", 0.22, 0.3583, 0.4183], ["N", "8f", 0.0555, 0.4678, 0.3681], ["N", "8f", 0.1631, 0.096, 0.6669], ["N", "8f", 0.2066, 0.0813, 0.4428]]}}, "values": {"formation_energy_eV_per_atom": -0.836, "energy_above_hull_meV_per_atom": 0, "cohesive_energy_eV_per_atom": 4.43, "band_gap_eV": 1.97, "gap_is_direct": false, "least_direct_gap_eV": 2.15, "density_g_per_cm3": 5.07, "volume_Å3_per_atom": 18.18, "magnetic_order": "none", "dimensions_of_bonding": 3, "is_polar": false, "nearest_neighbours_Å": {"Ge–N": 1.85, "Ca–N": 2.33, "Ba–N": 2.59}, "neighbours": {"Ba1": "6 N (2 at 2.59, 2 at 2.97 and 2 at 3.06 Å, the nearest two 116° apart)", "Ba2": "7 N at 2.65 to 3.36 Å [1 more N at 3.72 Å]", "Ca": "5 N (4 at 2.33 to 2.54 and 1 at 2.85 Å)", "Ge": "4 N (2 at 1.85, 1 at 1.94 and 1 at 1.95 Å) and 1 Ge at 2.66 Å [GeN₄ tetrahedron, angles 94 to 115°]", "N1": "1 Ge at 1.85 Å, 2 Ca at 2.33 and 2.54 Å and 3 Ba (1 at 2.65, 1 at 2.88 and 1 at 2.97 Å)", "N2": "1 Ge at 1.85 Å, 2 Ca at 2.44 and 2.47 Å and 3 Ba (1 at 2.59, 1 at 2.98 and 1 at 3.34 Å)", "N3": "2 Ge at 1.94 and 1.95 Å (86° apart), 4 Ba at 2.84 to 3.36 Å and 1 Ca at 2.85 Å"}, "shortest_distances_of_other_pairs_Å": {"Ca–Ge": 3.04, "Ba–Ge": 3.38, "Ca–Ca": 3.39, "Ba–Ba": 3.5, "Ba–Ca": 3.5}, "lowest_mixture_of_other_formulas": [{"formula": "Ca2GeN2", "space_group": "P4_2/mbc", "share_of_atoms": 0.385, "formation_energy_eV_per_atom": -0.97, "structure_is_from": "the Materials Project"}, {"formula": "BaN2", "space_group": "C2/c", "share_of_atoms": 0.346, "formation_energy_eV_per_atom": -0.68, "structure_is_from": "the Materials Project"}, {"formula": "Ba3Ge2N2", "space_group": "P2_1/m", "share_of_atoms": 0.269, "formation_energy_eV_per_atom": -0.759, "structure_is_from": "the Materials Project"}], "energy_above_that_mixture_meV_per_atom": -24}, "notes_on_the_results": {"notes": ["Through its 6 N, Ba1 shares faces with 2 Ba, edges with 2 Ba, 4 Ca and 2 Ge, and corners with 4 Ba (Ba–N–Ba 127 to 167°), 2 Ca and 4 Ge. Through its 7 N, Ba2 shares faces with 2 Ba, edges with 3 Ba, 2 Ca and 4 Ge, and corners with 4 Ba, 7 Ca and 2 Ge. Through its 5 N, Ca shares edges with 4 Ba, 1 Ca and 2 Ge, and corners with 8 Ba, 2 Ca (Ca–N–Ca 109°) and 2 Ge. Through its 4 N, Ge shares edges with 5 Ba, 2 Ca and 1 Ge, and corners with 4 Ba and 2 Ca.", "The relaxed crystal is itself among the listed phases, one built by analogy with a form of Ba₃Ca₂Si₂N₆.", "No moments survive from a start with parallel spins.", "The band gap is indirect, from the zone-boundary point k = (1, 0, 0) to Γ. The least direct gap lies at Γ. Here k is in the reciprocal axes of the conventional cell."]}, "run_times": {"relaxation_and_ground_state": ["The learned potential PET-MAD, first guess at the structure, which DFT may not use (26 atoms): 16 s on 4 vCPUs (AMD EPYC).", "r²SCAN single point, 2 runs (26 atoms): 10 s (24 k-points, spin-polarised) and 13 s (100 k-points) on 16 vCPUs (AMD EPYC).", "r²SCAN relaxation (26 atoms, 24 k-points, 6 steps): 13 s on 16 vCPUs (AMD EPYC).", "r²SCAN single point with band energies, 2 runs (26 atoms, 24 k-points): 10 s (bands at 18 k-points) and 14 s (bands at 49 k-points) on 16 vCPUs (AMD EPYC).", "Together these used 17 vCPU-minutes."]}}